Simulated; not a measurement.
{"formula": "C22H16O2", "space_group": "P1", "property": "Bader charges", "method": {"name": "r²SCAN+rVV10, with Bader's analysis of the density", "program": "our DFT code", "known_error": "In our tests on over 100 crystals, our DFT code's and VASP's mean charges of an element differed by 0.01 e in the median, and by about 0.3 e at most, in perchlorates, where our DFT code's match a calculation with all the electrons."}, "notes": ["Sites are numbered by element in the order of the structure's list, and are given only where an element's atoms differ by 0.05 e or more.", "A Bader charge is not an oxidation state: in a salt it's usually smaller, and in an alloy it also counts how the atoms share the space.", "Our own script averages the atoms' charges, and gives any maximum of the density on a bond between two like atoms of a non-metal or metalloid to those atoms.", "The remaining notes are on the crystal's structure and ground state.", "In a crystal of molecules, the gap in r²SCAN+rVV10 was typically 35 to 45% narrower than by G₀W₀ in our tests."], "structure": {"cell": {"a": 8.768, "b": 9.393, "c": 9.775, "alpha": 95.85, "beta": 105.53, "gamma": 99.35}, "sites": [["C", "1a", 0, 0, 0], ["C", "1a", 0.0148, 0.1541, 0.6824], ["C", "1a", 0.0356, 0.655, 0.3028], ["C", "1a", 0.0249, 0.0211, 0.2529], ["C", "1a", 0.062, 0.3417, 0.5401], ["C", "1a", 0.0965, 0.2137, 0.5905], ["C", "1a", 0.108, 0.4805, 0.0921], ["C", "1a", 0.1302, 0.737, 0.7394], ["C", "1a", 0.1411, 0.1032, 0.0276], ["C", "1a", 0.1761, 0.6991, 0.2642], ["C", "1a", 0.174, 0.7123, 0.8862], ["C", "1a", 0.1701, 0.1233, 0.2844], ["C", "1a", 0.2136, 0.6126, 0.1582], ["C", "1a", 0.2227, 0.1354, 0.5547], ["C", "1a", 0.2228, 0.1654, 0.1685], ["C", "1a", 0.2714, 0.1841, 0.4275], ["C", "1a", 0.3164, 0.6754, 0.9509], ["C", "1a", 0.3621, 0.6553, 0.1075], ["C", "1a", 0.3652, 0.141, 0.6855], ["C", "1a", 0.3779, 0.6722, 0.7218], ["C", "1a", 0.4081, 0.2836, 0.444], ["C", "1a", 0.4131, 0.254, 0.8015], ["C", "1a", 0.4286, 0.6605, 0.8685], ["C", "1a", 0.4483, 0.026, 0.6904], ["C", "1a", 0.4546, 0.3329, 0.3241], ["C", "1a", 0.4861, 0.927, 0.1616], ["C", "1a", 0.4822, 0.7879, 0.2001], ["C", "1a", 0.4754, 0.6546, 0.6328], ["C", "1a", 0.5393, 0.2499, 0.922], ["C", "1a", 0.5729, 0.0209, 0.8109], ["C", "1a", 0.5932, 0.0467, 0.2516], ["C", "1a", 0.5856, 0.6362, 0.9251], ["C", "1a", 0.5892, 0.7707, 0.3292], ["C", "1a", 0.6179, 0.1326, 0.9275], ["C", "1a", 0.6303, 0.6323, 0.6919], ["C", "1a", 0.6858, 0.6241, 0.8385], ["C", "1a", 0.6945, 1.0299, 0.3822], ["C", "1a", 0.6933, 0.8912, 0.4208], ["C", "1a", 0.8691, 0.3505, 0.6749], ["C", "1a", 0.904, 0.2231, 0.7262], ["C", "1a", 0.9307, 0.5243, 0.2356], ["C", "1a", 0.9468, 0.4087, 0.5807], ["C", "1a", 0.9404, 0.9606, 0.1127], ["C", "1a", 0.9683, 0.4367, 0.1302], ["H", "1a", 0.0379, 0.0515, 0.7171], ["H", "1a", 0.0873, 0.7276, 0.9442], ["H", "1a", 0.1229, 0.3896, 0.4678], ["H", "1a", 0.1352, 0.4123, 0.0087], ["H", "1a", 0.1653, 0.0194, 0.5236], ["H", "1a", 0.1902, 0.1369, 0.9428], ["H", "1a", 0.2562, 0.8023, 0.316], ["H", "1a", 0.3497, 0.3443, 0.7986], ["H", "1a", 0.4068, 0.9425, 0.0605], ["H", "1a", 0.4133, 0.9391, 0.5993], ["H", "1a", 0.424, 0.5624, 0.1161], ["H", "1a", 0.4297, 0.6625, 0.5199], ["H", "1a", 0.4897, 0.33, 0.5491], ["H", "1a", 0.5741, 0.3372, 1.0127], ["H", "1a", 0.5986, 0.1536, 0.2189], ["H", "1a", 0.5903, 0.6619, 0.3569], ["H", "1a", 0.6349, 0.9298, 0.8141], ["H", "1a", 0.6295, 0.6287, 0.0384], ["H", "1a", 0.7135, 0.1267, 0.0222], ["H", "1a", 0.7089, 0.6226, 0.6241], ["H", "1a", 0.7754, 0.1243, 0.452], ["H", "1a", 0.7751, 0.8763, 0.521], ["H", "1a", 0.807, 0.6067, 0.8848], ["H", "1a", 0.7798, 0.402, 0.7073], ["H", "1a", 0.8214, 0.49, 0.2657], ["H", "1a", 0.8419, 0.1766, 0.7981], ["H", "1a", 0.8288, 0.8816, 0.091], ["H", "1a", 0.8887, 0.3338, 0.0772], ["H", "1a", 0.9182, 0.5063, 0.538], ["H", "1a", 0.9367, 0.949, 0.8903], ["H", "1a", 0.9777, 0.9887, 0.339], ["H", "1a", 1.0087, 0.723, 0.3865], ["O", "1a", 0.0108, 0.7809, 0.6779], ["O", "1a", 0.2324, 0.706, 0.6599], ["O", "1a", 0.3577, 0.2694, 0.1887], ["O", "1a", 0.5728, 0.4241, 0.3298]], "relaxed_in": "r²SCAN+rVV10", "starting_structure": "a measured one from the Crystallography Open Database"}, "values": {"mean_charges_e": {"C": 0.06, "H": 0.06, "O": -1.2}, "charges_of_unlike_sites_e": {"C1": -0.04, "C2": -0.05, "C3": -0.04, "C4": -0.03, "C5": -0.05, "C6": -0.04, "C7": -0.05, "C8": 1.52, "C9": 0.0, "C10": -0.05, "C11": -0.01, "C12": 0.01, "C13": -0.04, "C14": 0.05, "C15": 0.48, "C16": -0.02, "C17": -0.01, "C18": 0.04, "C19": -0.03, "C20": 0.48, "C21": 0.0, "C22": -0.05, "C23": 0.01, "C24": -0.04, "C25": 1.51, "C26": -0.05, "C27": -0.04, "C28": 0.0, "C29": -0.04, "C30": -0.04, "C31": -0.04, "C32": -0.04, "C33": -0.07, "C34": -0.05, "C35": -0.03, "C36": -0.03, "C37": -0.04, "C38": -0.06, "C39": -0.05, "C40": -0.04, "C41": -0.05, "C42": -0.04, "C43": -0.02, "C44": -0.05, "H1": 0.06, "H2": 0.09, "H3": 0.06, "H4": 0.05, "H5": 0.04, "H6": 0.09, "H7": 0.05, "H8": 0.05, "H9": 0.05, "H10": 0.05, "H11": 0.06, "H12": 0.09, "H13": 0.09, "H14": 0.06, "H15": 0.05, "H16": 0.09, "H17": 0.05, "H18": 0.07, "H19": 0.05, "H20": 0.09, "H21": 0.07, "H22": 0.07, "H23": 0.06, "H24": 0.05, "H25": 0.08, "H26": 0.06, "H27": 0.06, "H28": 0.05, "H29": 0.07, "H30": 0.07, "H31": 0.07, "H32": 0.06, "O1": -1.23, "O2": -1.17, "O3": -1.17, "O4": -1.23}, "mean_basin_volumes_Å3": {"C": 10.7, "H": 6.6, "O": 16.6}}, "ground_state": {"method": "r²SCAN+rVV10", "program": "our DFT code", "energy_above_hull_meV_per_atom": 185, "magnetic_order": "none"}, "notes_on_the_results": {"notes": ["The remaining notes are on the crystal's structure and ground state.", "Its volume ends 8% smaller than in the measured structure from which it began. The calculation leaves out thermal and zero-point expansion."]}, "run_times": {"this_property": ["Our DFT code, r²SCAN+rVV10 single point with Bader charges (80 atoms, 60 k-points): 1.7 min on 16 vCPUs (Intel Xeon)."]}}